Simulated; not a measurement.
{"formula": "ZnMn(CO3)2", "space_group": "R-3", "property": "phonon spectrum", "method": {"name": "harmonic phonons by finite displacements in r²SCAN+U", "program": "The DFT code for the forces and phonopy 4.13 for the interpolation, with our own scripts for the force constants and sums", "known_error": "In our tests of r²SCAN on magnetic insulators, mostly with a U, the highest optical frequency at Γ, without any longitudinal shift, was typically 1% from the measured one and at worst 35% (17 crystals), and the entropy, which lacks the spins' part, up to 22% too low (4)."}, "notes": ["The force constants are from frozen waves at 8 distinct wavevectors, on a superlattice that is at least 9 Å across.", "Its magnetic state has less symmetry than its space group, as has any distortion that comes with it, which can split modes, and where it makes two kinds of one named point, the softer is listed.", "The LO–TO splitting is from Born charges and ε∞ found by perturbation theory with PBEsol+U, on the crystal as relaxed in PBEsol+U, with a U of 3.9 eV on Mn, so the longitudinal modes and the highest frequency are less sure than the rest.", "The optical frequencies at Γ are without the shift of the longitudinal modes.", "On a superlattice under 10 Å across the displacements may be off by 5% or more, since it has few of the long waves on which they rest.", "The sums over the modes are given whether or not the crystal survives to each temperature, and leave out anharmonicity, thermal expansion and the spins' part.", "An instability between the calculated wavevectors could be missed, as could a weak one to a uniform strain.", "The Debye temperature is that of a Debye spectrum with the same mean frequency, and can lie far from the usual one, which rests on the sound waves.", "The dispersion's lines are in the reciprocal axes of the conventional cell, and run from Γ up to the wave that doubles the primitive cell. A point with * is interpolated, which is least sure for the lowest branches, and can make a real mode imaginary. At ζ = 0 the longitudinal modes have their shift for that direction. On a superlattice under 10 Å across, a low mode with * can be off by half or more, as one was in our test of HfVGe. The moments make some equivalent directions unlike. Each line is only one of those, and its indices don't say which.", "Wavevectors q are in the reciprocal axes of the conventional cell.", "The remaining notes are on the crystal's structure and ground state.", "In our tests on oxides of divalent Mn or Ni, the gap in r²SCAN with a U was mostly too narrow, by up to 1.8 eV.", "r²SCAN+U can choose the wrong magnetic order, or give one to a crystal that really has none."], "values": {"has_imaginary_modes": false, "highest_frequency_cm-1": 1559, "optical_frequencies_at_gamma_cm-1": [152, 164, 164, 189, 189, 190, 190, 230, 274, 286, 286, 297, 297, 323, 386, 719, 719, 729, 729, 846, 853, 1094, 1094, 1408, 1408, 1420, 1420], "highest_longitudinal_frequency_at_gamma_cm-1": 1559, "frequencies_at_zone_boundary_cm-1": {"q = (0, 0, 3/2)": [99, 99, 108, 108, 160, 184, 200, 200, 202, 202, 244, 249, 289, 289, 293, 293, 370, 393, 722, 722, 725, 725, 859, 860, 1094, 1095, 1408, 1408, 1419, 1419], "q = (0, 1/2, 1)": [102, 118, 131, 145, 160, 172, 199, 209, 210, 220, 255, 258, 281, 312, 329, 334, 336, 341, 705, 708, 720, 726, 850, 852, 1090, 1092, 1416, 1441, 1468, 1530], "q = (1/2, 0, 1/2)": [120, 128, 129, 138, 168, 170, 178, 186, 224, 236, 251, 256, 291, 293, 305, 309, 354, 356, 707, 708, 723, 723, 851, 852, 1091, 1092, 1428, 1440, 1503, 1515]}, "dispersion_cm-1": {"(ζ, 0, 0)": {"ζ = 0": [0, 0, 0, 152, 164, 167, 189, 190, 190, 219, 230, 274, 286, 297, 297, 323, 360, 386, 719, 719, 729, 731, 846, 853, 1094, 1094, 1407, 1420, 1420, 1559], "ζ = 3/4*": [83, 90, 124, 153, 168, 178, 192, 203, 213, 226, 244, 249, 282, 301, 307, 323, 338, 367, 710, 719, 722, 726, 852, 854, 1091, 1092, 1412, 1436, 1466, 1478], "ζ = 3/2": [102, 118, 131, 145, 160, 172, 199, 209, 210, 220, 255, 258, 281, 312, 329, 334, 336, 341, 705, 708, 720, 726, 850, 852, 1090, 1092, 1416, 1441, 1468, 1530]}, "(ζ, ζ, 0)": {"ζ = 0": [0, 0, 0, 152, 164, 167, 189, 190, 190, 219, 230, 274, 286, 297, 297, 323, 360, 386, 719, 719, 729, 731, 846, 853, 1094, 1094, 1407, 1420, 1420, 1559], "ζ = 1/3*": [120, 130, 132, 140, 162, 175, 189, 193, 228, 240, 250, 260, 277, 295, 307, 330, 338, 351, 710, 712, 714, 719, 851, 851, 1092, 1092, 1435, 1441, 1495, 1512], "ζ = 1/2": [102, 118, 131, 145, 160, 172, 199, 209, 210, 220, 255, 258, 281, 312, 329, 334, 336, 341, 705, 708, 720, 726, 850, 852, 1090, 1092, 1416, 1441, 1468, 1530]}, "(0, 0, ζ)": {"ζ = 0": [0, 0, 0, 164, 164, 189, 189, 190, 190, 218, 231, 274, 286, 286, 297, 297, 382, 386, 719, 719, 729, 729, 853, 862, 1094, 1094, 1407, 1407, 1420, 1420], "ζ = 3/4*": [53, 53, 94, 146, 146, 187, 187, 204, 204, 217, 229, 266, 287, 287, 296, 296, 374, 391, 720, 720, 727, 727, 855, 862, 1094, 1095, 1408, 1408, 1419, 1419], "ζ = 3/2": [99, 99, 108, 108, 160, 184, 200, 200, 202, 202, 244, 249, 289, 289, 293, 293, 370, 393, 722, 722, 725, 725, 859, 860, 1094, 1095, 1408, 1408, 1419, 1419]}}, "density_of_states": {"bin_width_cm-1": 100, "percent_of_modes": [3, 23, 20, 14, 0, 0, 0, 13, 7, 0, 7, 0, 0, 0, 11, 3]}, "mean_frequency_cm-1": 555, "mean_frequency_by_element_cm-1": {"Zn": 165, "Mn": 184, "C": 1015, "O": 529}, "debye_temperature_of_the_mean_frequency_K": 1065, "widest_gap_cm-1": 312, "branch_groups": [{"branches": 18, "range_cm-1": [0, 393], "kinetic_energy_percent": {"O": 60, "Mn": 17, "Zn": 17}}, {"branches": 4, "range_cm-1": [705, 731], "kinetic_energy_percent": {"O": 93}}, {"branches": 2, "range_cm-1": [846, 862], "kinetic_energy_percent": {"C": 77, "O": 23}}, {"branches": 2, "range_cm-1": [1090, 1095], "kinetic_energy_percent": {"O": 100}}, {"branches": 4, "range_cm-1": [1404, 1559], "kinetic_energy_percent": {"C": 73, "O": 26}}], "zero_point_energy_meV_per_atom": 103.2, "vibrational_free_energy_meV_per_atom": {"50 K": 103, "100 K": 102, "200 K": 94, "298 K": 81, "600 K": 8, "1000 K": -137}, "vibrational_entropy_J_per_K_mol_atoms": {"50 K": 0.8, "100 K": 3.8, "200 K": 10.7, "298 K": 16.3, "600 K": 29.1, "1000 K": 40.3}, "isochoric_heat_capacity_J_per_K_mol_atoms": {"50 K": 2.2, "100 K": 7.1, "200 K": 12.6, "298 K": 15.6, "600 K": 20.6, "1000 K": 23.0}, "isochoric_specific_heat_at_298_K_J_per_g_K": 0.651, "mean_on_site_force_constant_N_per_m": {"Zn": 127, "Mn": 132, "C": 895, "O": 400}, "rms_displacement_along_one_axis_at_298_K_Å": {"Zn": 0.082, "Mn": 0.082, "C": 0.075, "O": 0.089}, "rms_displacement_along_one_axis_at_0_K_Å": {"Zn": 0.043, "Mn": 0.044, "C": 0.05, "O": 0.058}, "rms_displacement_by_axis_at_298_K_Å": {"Zn": {"c": 0.087, "perpendicular to c": 0.08}, "Mn": {"c": 0.084, "perpendicular to c": 0.081}, "C": {"c": 0.081, "perpendicular to c": 0.072}, "O": {"c": 0.102, "perpendicular to c": 0.081}}}, "structure": {"cell": {"a": 4.715, "c": 15.313}, "sites": [["Zn", "3a", 0, 0, 0], ["Mn", "3b", 0, 0, 0.5], ["C", "6c", 0, 0, 0.2531], ["O", "18f", 0.009, 0.2771, 0.7475]], "relaxed_in": "r²SCAN+U (U = 1.7 eV on Mn)", "starting_structure": "a calculated one from the Alexandria database"}, "ground_state": {"method": "r²SCAN+U", "program": "dft", "energy_above_hull_meV_per_atom": 1, "magnetic_order": "antiferromagnetic"}, "notes_on_the_results": {"notes": ["The zone's boundary is listed only where a wave doubles the cell. The softest mode there has 57% of its kinetic energy on Zn and 34% on O, and moves the atoms mostly perpendicular to c. Zn moves furthest.", "The forces are those of its calculated antiferromagnetic order at 0 K."]}, "run_times": {"this_property": ["r²SCAN+U single point, 151 runs (spin-polarised): from 6 s (20 atoms, 48 k-points) to 18 s (40 atoms, 24 k-points) on 16 vCPUs (AMD EPYC), summing to 32 min.", "PBEsol+U single point (20 atoms, 48 k-points, spin-polarised): 12 s on 4 vCPUs (AMD EPYC).", "PBEsol+U single point (20 atoms, 216 k-points, spin-polarised): 16 s on 16 vCPUs (AMD EPYC).", "PBEsol+U relaxation (20 atoms, 48 k-points, spin-polarised, 5 steps): 10 s on 16 vCPUs (AMD EPYC).", "PBEsol+U single point with band energies, 3 runs (20 atoms, 216 k-points, spin-polarised): from 18 s (bands at 15 k-points) to 23 s (bands at 187 k-points) on 16 vCPUs (AMD EPYC), summing to 63 s.", "PBEsol+U DFPT permittivity and Born charges with their ground state (20 atoms, 48 k-points, further k-points of its own for the field's response, spin-polarised): 23 s on 16 vCPUs (AMD EPYC).", "phonopy, phonon spectrum and thermal properties from given force constants (10 atoms): 5 s on 4 vCPUs (AMD EPYC).", "phonopy, phonon density of states from given force constants (10 atoms): 3 s on 4 vCPUs (AMD EPYC).", "phonopy, phonon dispersion from given force constants (10 atoms): 2 s on 4 vCPUs (AMD EPYC).", "Together these used 9.2 vCPU-hours."]}}